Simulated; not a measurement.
{"subject": "Segregation of H as an interstitial to the metastable form of the coincidence interface of Al-terminated θ-CuAl2(001) with N-terminated WC-type TaN(0001)", "series": ["Guests as interstitials at the metastable form of the coincidence interface of Al-terminated θ-CuAl2(001) with N-terminated WC-type TaN(0001), in which the guest changes", "H as an interstitial at the interfaces of CuAl2 (θ phase), in which the other material or the faces that meet changes"], "method": "Plane-wave PAW r²SCAN, at a cutoff of 510 eV, with no spin–orbit coupling, zero-point energy or entropy. The periodic cell has 210 sites and one guest for every 1.08 nm² of the interface, 8.5 Å from its images. Its size is fixed, and its second interface, whose atoms are held, is 13.9 Å away across the CuAl2. The learned potential PET-MAD proposed forms at the interface from 66 starts. r²SCAN relaxed 7 of those forms, mostly the likeliest to be lowest. The perfect crystal, in a cell of 96 sites, was searched likewise. Throughout, the perfect crystal included, the guest is an added atom. It may prefer another sort of site, which isn't compared here. A guest beside a vacancy wasn't tried, and a large one may lie lower there. Nor was it tried on the sites of the TaN or inside that, where it may lie lower. Relaxations ran to 0.015 eV/Å, looser than the program's default, on 4 k-points with a Gaussian smearing of 0.25 eV. Each energy is a single point on 24 k-points, at a smearing of 0.15 eV, with a search for lower electronic states, extrapolated to no smearing. In those the program solves a few k-points and interpolates to the rest, which isn't its default, and the search's trials take a coarser mesh. The other cells' meshes are about as dense. The other methods are such single points on r²SCAN's lowest structures, scaled to their own volume of CuAl2: PBEsol (480 eV, lengths × 1.0011) and RPBE (480 eV, lengths × 1.0199). Neighbours are an element's atoms up to 1.25 times as far as its nearest. A Bader charge is left out where the program warned that the basins are ill-defined. A segregation energy is a form's energy less that of the guest's lowest form in the perfect crystal, so a negative one means that the interface binds it. Whether the guest would dissolve or precipitate isn't tested.", "known_errors": "In our tests on 6 cases at interfaces, twice the area moved the lowest segregation energy by 0.04 eV on average (8% of the mean size, and at most 0.11 eV), and the change in the work of separation by 0.07 eV on average (8% of the mean size, and at most 0.18 eV). Harder searches on other potentials found a form over 0.05 eV lower, in the bulk or at the interface, in none of 20 random cases, and on the faces in 4 of 20. None of those tests had a compound wire or SiO2. An added guest in a conducting compound has many forms. ", "lab_check": "Too few measurements could be compared to pass or fail our segregation energies at interfaces. Against the only one, a loosely measured enthalpy at Al's interface with Al₂O₃, r²SCAN bound the guest too weakly, by 57% of the measured size.", "clean_interface": {"method": "r²SCAN", "surface_cells_of_wire_and_partner": [3, 15], "angle_between_their_shortest_lattice_vectors_deg": 15.0, "wire_strain_percent": 0, "partner_principal_strains_percent": [0.1, -3.7], "wire_thickness_A": 13.9, "partner_thickness_A": 9.8, "wire_atoms_in_a_full_layer": 18, "wire_atoms_added_at_the_interface": 15, "wires_outer_layers": [{"atoms": 14, "spacing_from_the_partners_first_layer_A": 1.09}], "pairs_across_the_interface": {"Al-N": {"shortest_A": 1.87, "within_2.3_A": {"pairs_per_nm2": 38.9, "mean_A": 1.99}}, "Al-Ta": {"shortest_A": 2.94, "within_3.49_A": {"pairs_per_nm2": 38.9, "mean_A": 3.05}}, "Cu-N": {"shortest_A": 3.08}, "Cu-Ta": {"shortest_A": 4.49}}, "work_of_separation_J_m2": 5.51, "parted_face": "The faces keep the interface's own arrangement or number of atoms, so they aren't both perfect.", "work_of_adhesion_against_a_perfect_face_J_m2": 4.86, "work_of_parting_one_layer_within_the_wire_J_m2": 2.47, "found_by": "learned potentials' searches over translations and the number of the wire's formula units, with the lowest forms relaxed in r²SCAN. The orientation and termination were chosen, and the interface was kept sharp.", "antisites": "The clean interface already has Cu on or near sites of the crystal's Al (2.6 to 3.1 Å from the plane) and Al on a site of the crystal's Cu (3.6 Å from the plane). Sites here are named by their atoms in the clean cell. So a guest or vacancy in such an atom's place is really on the other sublattice, and its binding includes that antisite's removal, while the other element in its place restores the crystal's order."}, "doubts": ["Some of these results are doubtful; see the notes after them."], "in_the_perfect_crystal": [{"form": "interstitial", "r²SCAN": {"nearest_site_of_the_clean_cell_A": 1.35, "guest_to_neighbours_A": {"Al": [1.64, 1.64]}, "guest_Voronoi_volume_A3": 11.4, "largest_move_of_the_host_A": 0.28, "guest_Bader_charge_e": -0.94}}, {"form": "interstitial", "r²SCAN": {"nearest_site_of_the_clean_cell_A": 1.49, "guest_to_neighbours_A": {"Cu": [1.65], "Al": [1.74, 1.75]}, "guest_Voronoi_volume_A3": 9.3, "largest_move_of_the_host_A": 0.25, "above_the_lowest_eV": 0.48}}], "at_the_interface": [{"form": "interstitial, 1.4 Å from the plane", "such_places_per_nm2": 0.93, "r²SCAN": {"nearest_site_of_the_clean_cell_A": 1.5, "guest_to_neighbours_A": {"Cu": [1.64], "Al": [1.83, 1.84]}, "guest_Voronoi_volume_A3": 12.1, "largest_move_of_the_host_A": 0.15, "guest_Bader_charge_e": -0.73, "segregation_energy_eV": -0.5}}, {"form": "interstitial, 1.3 Å from the plane", "such_places_per_nm2": 0.93, "r²SCAN": {"nearest_site_of_the_clean_cell_A": 1.51, "guest_to_neighbours_A": {"Al": [1.79, 1.82, 1.95, 2.05], "N": [2.47, 2.5, 2.51]}, "guest_Voronoi_volume_A3": 9.9, "largest_move_of_the_host_A": 0.57, "segregation_energy_eV": -0.39}}, {"form": "interstitial, 1.5 Å from the plane", "such_places_per_nm2": 0.93, "r²SCAN": {"nearest_site_of_the_clean_cell_A": 1.26, "guest_to_neighbours_A": {"Al": [1.86, 1.92, 1.94], "Cu": [1.9], "N": [2.51, 2.57, 2.58]}, "guest_Voronoi_volume_A3": 10.1, "largest_move_of_the_host_A": 0.66, "segregation_energy_eV": -0.26}}, {"form": "interstitial, 1.2 Å from the plane", "such_places_per_nm2": 0.93, "r²SCAN": {"nearest_site_of_the_clean_cell_A": 1.5, "guest_to_neighbours_A": {"Al": [1.79, 1.8, 1.82, 1.91], "N": [2.43, 2.43, 2.45]}, "guest_Voronoi_volume_A3": 8.7, "largest_move_of_the_host_A": 0.31, "guest_Bader_charge_e": -1.03, "segregation_energy_eV": -0.15}}, {"form": "interstitial, 1.4 Å from the plane", "such_places_per_nm2": 0.93, "r²SCAN": {"nearest_site_of_the_clean_cell_A": 1.52, "guest_to_neighbours_A": {"Al": [1.81, 1.83, 1.93, 1.94], "N": [2.42, 2.51, 2.53]}, "guest_Voronoi_volume_A3": 9.6, "largest_move_of_the_host_A": 0.3, "segregation_energy_eV": -0.11}}, {"form": "interstitial, 2.5 Å from the plane", "such_places_per_nm2": 0.93, "r²SCAN": {"nearest_site_of_the_clean_cell_A": 1.67, "guest_to_neighbours_A": {"Cu": [1.71, 1.73, 1.81]}, "guest_Voronoi_volume_A3": 11.9, "largest_move_of_the_host_A": 0.14, "guest_Bader_charge_e": -0.3, "segregation_energy_eV": -0.05}}], "lowest_form": {"segregation_energy_eV": {"r²SCAN": -0.5, "PBEsol": -0.47, "RPBE": -0.38}, "agreement": "The methods agree on the sign. In r²SCAN, PBEsol and RPBE the interface binds the guest. They span 0.12 eV, or 24% of the largest."}, "cohesion": {"method": "The cell is parted between its two materials by 13 Å of vacuum, with a dipole correction, and relaxed. The change in the work of separation is the guest's energy on the faces less that in its lowest form at the interface (Rice and Wang's measure), so a positive one strengthens it and a negative one embrittles it. This is ideal brittle parting, with no plasticity, and it matters only as far as the guest gathers there. r²SCAN relaxed 4 of the potential's forms on the faces. The two materials stay joined at the cell's second interface.", "lab_check": "This sort missed its lab check, of the sign of a guest's effect on adhesion. With the guest in the lowest form that counted on either face, r²SCAN (in some cases r²SCAN+rVV10) had the right sign in 12 of 13 cases where it lowers a measured adhesion, and in 6 of 11 where it raises one (3 of 11 before we found values on oxides' faces unsound, and stopped counting them). With the guest kept on the wire's face those were 9 of 13 and 9 of 11. Most of the measurements are loose, and a bare face can be far more reactive than a real one.", "doubts": ["Some of these results are doubtful; see the notes after them."], "with_the_guest_on_the_face_of_the_wire": {"form": "added, 0.5 Å beyond the outermost plane of the face of CuAl2", "r²SCAN": {"guest_to_neighbours_A": {"Al": [1.59]}, "largest_move_of_the_host_A": 0.62, "guest_Bader_charge_e": -0.73, "change_in_work_function_eV": 0.13, "segregation_energy_eV": -0.58}, "change_in_work_of_separation_eV_per_guest": {"r²SCAN": -0.08, "PBEsol": -0.01, "RPBE": -0.17}, "at_this_coverage": {"r²SCAN": {"J_m2": -0.01, "percent_of_the_clean_work": -0.2}}, "agreement": "In r²SCAN and RPBE it lowers the work of this parting, which isn't the easiest. In PBEsol the value is within 0.05 eV of zero. They span 0.16 eV, or 94% of the largest."}, "with_the_guest_on_the_face_of_the_other_material": {"form": "added, 1.1 Å beyond the outermost plane of the face of TaN", "r²SCAN": {"guest_to_neighbours_A": {"N": [1.01]}, "largest_move_of_the_host_A": 1.5, "guest_Bader_charge_e": 0.45, "change_in_work_function_eV": -0.35, "segregation_energy_eV": -1.63}, "change_in_work_of_separation_eV_per_guest": {"r²SCAN": -1.13, "PBEsol": -1.21, "RPBE": -1.1}, "at_this_coverage": {"r²SCAN": {"J_m2": -0.17, "percent_of_the_clean_work": -3.0}}, "agreement": "The methods agree on the sign. In r²SCAN, PBEsol and RPBE it lowers the work of separation of the interface. They span 0.11 eV, or 9% of the largest."}, "notes_on_the_results": {"doubts": ["Relaxed again without the guest, the host of the form on the CuAl2 ends in another form, 0.36 eV below the clean parted cell in r²SCAN. The guest's energies there count from that host. If it takes that form only once the guest has gone, they're too high by as much.", "The host's moves on the faces count from a stored cell, which moves by up to 1.5 Å with no guest.", "The clean CuAl2 parts more easily within itself, so this isn't where the joint would break, and its own atoms may also gain by staying on the other face.", "So its faces are metastable, and the value of a guest that disturbs them is unsure by up to about 1.8 eV."]}}, "structure": {"about": "The lowest form at the interface, relaxed in r²SCAN, in Å, from the guest outwards. The interface is normal to z.", "cell": [[6.001, 6.001, 0.0], [-12.001, 6.001, 0.0], [1.547, -1.258, 23.651]], "atoms": "H 0.00 0.00 0.00; Cu 0.20 -0.16 -1.62; Al 1.56 0.43 0.85; Al -0.42 -1.57 0.86; N 1.22 -1.22 1.91; N 0.50 1.58 2.00; N -1.59 -0.50 2.00; Cu 2.24 1.82 -1.10; Cu -1.79 -2.30 -1.06; Al 2.81 -0.71 -1.45; Cu -1.95 1.90 -1.77; Al 0.72 -2.82 -1.45; Al -3.08 -0.89 0.84; Al 0.88 3.08 0.85; Ta 0.02 -0.02 3.37; Al -2.58 -0.40 -2.20; Al 2.39 -2.38 0.81; Cu 0.32 2.54 -2.41; N 3.25 0.75 1.96; N -0.75 -3.26 1.96; Al -0.65 0.63 -3.77; N -2.42 2.41 2.01; Al 1.24 -1.33 -3.71; Ta -2.75 0.76 3.38; Ta -0.76 2.74 3.38; Al 3.63 2.36 0.91; Ta 2.04 1.96 3.43; Ta -1.96 -2.05 3.43; Al -3.90 1.97 0.93; Al -1.98 3.89 0.95; Ta 2.83 -0.84 3.40; Ta 0.84 -2.83 3.40; Al 4.40 -0.43 0.86; Al 2.28 1.51 -3.60; Al 0.43 -4.43 0.85; Cu -4.31 1.05 -1.21; Al -0.93 4.32 -1.31; Al -1.66 -2.58 -3.55; N -3.55 -2.45 1.99; N -4.34 0.34 1.95; N -0.34 4.35 1.95; Cu -4.46 -1.58 -1.09; N 2.04 -4.03 1.90; N 4.03 -2.05 1.90; Al 4.72 1.29 -1.32; N 0.43 1.57 4.84; N -1.57 -0.43 4.84; N 1.23 -1.23 4.83; Al 3.48 -3.54 -1.46; Al -3.73 3.60 -1.32; Al -1.78 3.55 -3.73; Cu -2.72 -0.44 -4.74; Al -3.77 1.65 -3.65; Cu 0.27 2.61 -4.88; Cu 3.25 -0.40 -4.86; Cu 0.30 -3.39 -4.78; Al -5.81 -0.17 0.80; Al 5.56 -1.28 -1.40; N 3.23 0.76 4.84; N -0.76 -3.24 4.84; N -2.37 2.37 4.83; Ta -4.76 -1.25 3.42; Ta 4.84 1.15 3.41; Al 2.22 -4.36 -3.62; Al 4.22 -2.34 -3.72; Ta -3.58 3.57 3.40; Ta 3.63 -3.64 3.38; Al -4.80 -1.40 -3.59; Al -0.67 -1.38 -5.98; Al 3.25 -5.23 0.76; Al 1.26 0.59 -6.05; Al 5.23 -3.26 0.77; Ta 0.03 -0.04 6.30; N 6.04 -0.04 1.92; N -3.16 5.19 1.88; N -5.19 3.16 1.89; Al -1.80 1.63 -5.95; N -3.57 -2.43 4.87; Al 5.32 0.47 -3.74; N -0.37 4.36 4.84; N -4.36 0.36 4.84; N 4.03 -2.04 4.82; N 2.03 -4.04 4.82; Ta -5.57 1.56 3.39; Cu -2.69 5.68 -2.41; Ta 5.63 -1.64 3.38; Cu -5.84 2.64 -2.45; Al 2.35 -2.38 -6.03; Ta 2.03 1.96 6.31; Ta -1.97 -2.03 6.31; Ta -2.77 0.76 6.31; Ta -0.77 2.76 6.31; Ta 2.83 -0.84 6.28; Cu -6.81 0.79 -1.12; Ta 0.84 -2.84 6.29; Al -3.68 -2.44 -5.86; Al 7.23 -1.21 0.81; Al 4.20 1.72 -5.89; N -7.16 1.16 1.93; Cu 7.38 0.64 -1.24; Al -4.74 4.65 -3.64; Al -4.74 0.51 -5.94; Al -0.66 4.65 -6.01; Al -6.70 0.61 -3.66; N 6.04 -0.04 4.82; N -5.18 3.16 4.83; N -3.17 5.17 4.83; Cu 0.30 2.69 -7.29; Cu -2.72 -0.58 -7.26; Al -3.65 3.50 -5.92; Cu -2.70 5.63 -4.85; N -1.57 -0.43 7.74; N 1.23 -1.24 7.72; N 0.42 1.57 7.75; Cu 0.34 -3.29 -7.23; Cu -5.76 2.63 -4.89; Ta -4.76 -1.24 6.32; Ta 4.84 1.16 6.28; Ta -3.57 3.56 6.29; Cu 3.24 -0.23 -7.40; Ta 3.64 -3.64 6.28; Al -0.65 0.57 -8.08; Al 5.19 -1.45 -6.19; Ta -7.56 -0.43 3.39; Ta 7.64 0.37 3.38; N 3.23 0.76 7.71; N -0.76 -3.23 7.72; N -2.37 2.37 7.75; Ta -5.56 1.56 6.29; Ta 5.63 -1.64 6.27; N -7.17 1.16 4.82; N -3.57 -2.43 7.75; N -0.36 4.35 7.75; Al 1.38 -1.47 -8.66; N -4.37 0.37 7.74; N 4.02 -2.04 7.70; Al 2.59 2.13 -8.29; N 2.03 -4.04 7.72; Al -3.50 1.63 -8.17; Ta 0.03 -0.03 9.21; Al 7.19 0.48 -5.89; Al -1.27 -2.24 -9.03; Al 2.46 -4.28 -8.00; Cu -2.65 5.54 -7.23; Cu -5.67 2.45 -7.30; Ta 2.04 1.98 9.22; Ta 2.85 -0.83 9.18; Al -1.48 3.88 -8.71; Ta -1.98 -2.06 9.22; Ta -2.76 0.77 9.22; Ta 0.85 -2.86 9.21; Ta -0.77 2.75 9.28; Al -4.86 -1.21 -8.37; Al 5.55 0.58 -8.01; N 6.03 -0.03 7.69; Ta -7.56 -0.45 6.29; Ta 7.64 0.36 6.29; Al -7.71 1.63 -6.03; Cu 0.47 2.52 -9.75; Cu -0.21 -0.21 -10.21; Cu -2.98 -0.47 -9.80; N 4.84 -4.84 7.71; Al 4.08 -1.34 -9.40; Cu -1.91 1.70 -10.07; Ta 4.82 1.17 9.14; Cu 2.17 0.44 -10.17; Al -4.73 4.57 -8.11; Cu 0.77 -3.78 -9.73; Ta -4.75 -1.25 9.26; Ta -3.60 3.61 9.18; Ta 3.67 -3.65 9.18; N 6.83 -2.84 7.71; N 0.49 1.53 10.56; N -1.54 -0.48 10.58; N 1.25 -1.24 10.62; Ta 5.61 -1.63 9.12; Ta -5.60 1.57 9.20; Cu 4.42 1.34 -10.04; N -2.48 2.39 10.53; N 3.25 0.77 10.57; N -0.76 -3.28 10.61; Al -6.84 0.77 -8.76; Cu 3.42 -3.63 -10.10; N -3.55 -2.42 10.56; Al -3.66 3.40 -10.29; N -0.35 4.41 10.56; N 4.05 -2.04 10.55; N 2.11 -4.01 10.61; N -4.35 0.39 10.78; Cu -2.96 5.82 -9.68; Al -0.42 -1.71 11.60; N 8.82 -0.82 7.71; Al 1.69 0.45 11.61; Cu -6.08 3.00 -9.71; Ta -7.57 -0.46 9.17; Ta 7.60 0.38 9.22; Cu -1.40 3.73 -11.29; N 5.94 -0.04 10.53; Al 2.54 -2.43 11.60; Al 6.55 -0.25 -10.36; Al -4.91 -1.52 -11.24; Al -4.28 1.09 -11.63; Al -4.09 2.18 11.56; Cu -1.99 3.95 11.73; N 4.82 -4.92 10.59; Al 4.83 1.14 11.72; N 6.76 -2.77 10.55; Al 5.61 -1.61 11.68; Al -6.01 -0.10 11.64; Al 3.16 -5.28 11.58; N 8.82 -0.77 10.51"}, "notes_on_the_results": {"doubts": ["The clean interface is only metastable. "]}, "run_times": ["relaxations with the learned potential PET-MAD, which propose the guest's sites, 4 runs (96 to 210 atoms): 156 to 1,157 s each on 16 vCPUs (AMD EPYC).", "r²SCAN relaxation, 4 runs (96 to 97 atoms): 94 to 146 s each on 8 vCPUs (AMD EPYC).", "r²SCAN single point, with a search for lower electronic states, in the DFT code, 3 runs (96 to 97 atoms): 359 to 418 s each on 8 vCPUs (AMD EPYC).", "PBEsol stresses of the perfect crystal, for its lattice, in the DFT code (6 atoms): 51 s on 16 vCPUs (AMD EPYC).", "PBEsol single point, with a search for lower electronic states, in the DFT code, 2 runs (96 to 97 atoms): 186 to 230 s each on 8 vCPUs (AMD EPYC, Intel Xeon).", "RPBE stresses of the perfect crystal, for its lattice, in the DFT code (6 atoms): 49 s on 16 vCPUs (AMD EPYC).", "RPBE single point, with a search for lower electronic states, in the DFT code, 2 runs (96 to 97 atoms): 233 to 235 s each on 8 vCPUs (AMD EPYC).", "r²SCAN relaxation, 9 runs (210 to 211 atoms): 277 to 1,791 s each on 16 vCPUs (AMD EPYC, Intel Xeon).", "r²SCAN relaxation, 6 runs (210 to 211 atoms): 14 to 38 s each on one H200.", "r²SCAN single point, with a search for lower electronic states, in the DFT code (210 atoms): 1,476 s on 16 vCPUs (AMD EPYC).", "r²SCAN single point, with a search for lower electronic states, in the DFT code, 5 runs (210 to 211 atoms): 59 to 175 s each on one H100.", "r²SCAN single point, with a search for lower electronic states, in the DFT code, 4 runs (210 to 211 atoms): 55 to 153 s each on one H200.", "PBEsol single point, with a search for lower electronic states, in the DFT code, 3 runs (210 to 211 atoms): 32 to 72 s each on one H100.", "PBEsol single point, with a search for lower electronic states, in the DFT code, 2 runs (210 atoms): 39 to 62 s each on one H200.", "RPBE single point, with a search for lower electronic states, in the DFT code, 3 runs (210 to 211 atoms): 35 to 81 s each on one H100.", "RPBE single point, with a search for lower electronic states, in the DFT code, 2 runs (210 atoms): 31 to 64 s each on one H200.", "r²SCAN relaxation, 5 runs (210 to 211 atoms): 24 to 37 s each on one H100.", "r²SCAN single point, with a search for lower electronic states, in the DFT code (211 atoms): 11,972 s on 32 vCPUs (Intel Xeon).", "PBEsol single point, with a search for lower electronic states, in the DFT code (211 atoms): 2,039 s on 32 vCPUs (Intel Xeon).", "RPBE single point, with a search for lower electronic states, in the DFT code (211 atoms): 1,605 s on 32 vCPUs (Intel Xeon)."]}